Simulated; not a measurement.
{"formula": "Ti3PdPt2Zn2Al", "space_group": "Amm2", "property": "magnetic ground state among collinear orders", "method": {"name": "r²SCAN", "program": "dft", "known_error": "On metals with no moment on V to Ni or in an f shell in our tests, it told rightly whether a magnet has a net moment or is an antiferromagnet in 4 of 7, gave moments to 7 of 18 that have no magnetic order, and made weak magnets' moments several times too large. Its competing phases and elements may have used any of our builds. Put on one zero, their energies agreed within 0.13 meV per atom in nine of ten, but about one magnetic run in fifty ended in another state."}, "notes": ["The moments are spins alone, and a site's is that within a sphere whose radius is about 0.4 of its atom's shortest bond.", "A label such as Ti1 counts that element's sites, in the structure's order.", "The values with spin–orbit coupling rest on a further run, with no atom moved and the spins started along c. All the others leave it out.", "The polarisation is averaged over about 0.1 eV.", "r²SCAN can give a metal moments that are too large, or that the real one lacks, and can choose the wrong order."], "caution": "Some of these results are doubtful; see the notes after them.", "structure": {"cell": {"a": 2.845, "b": 12.868, "c": 7.406}, "sites": [["Ti", "2a", 0, 0, 0], ["Ti", "4d", 0, 0.1908, 0.4517], ["Pd", "2a", 0, 0, 0.6308], ["Pt", "4e", 0.5, 0.1636, 0.1385], ["Zn", "4e", 0.5, 0.1475, 0.7814], ["Al", "2b", 0.5, 0, 0.3453]], "relaxed_in": "r²SCAN", "starting_structure": "a calculated one from the Open Quantum Materials Database"}, "values": {"magnetic_order": "ferrimagnetic", "kind_of_order_is_decided_in_this_method": false, "net_moment_μB_per_formula_unit": 0.49, "magnetisation_T": 0.042, "site_moments_μB": {"Ti1": -0.52, "Ti2": 0.45}, "spin_polarisation_at_fermi_level_percent": 11, "with_spin_orbit": {"sizes_of_spin_moments_μB": {"Ti": 0.47}, "net_spin_moment_μB_per_formula_unit": 0.5}, "without_it_on_the_same_k_points": {"sizes_of_spin_moments_μB": {"Ti": 0.47}, "net_spin_moment_μB_per_formula_unit": 0.51}, "list_of_orders": [{"order": "spins opposed in none of the Ti1–Ti1 pairs at 2.84 Å, none of the Ti1–Ti2 pairs at 3.99 Å and all of the Ti2–Ti2 pairs at 4.00 Å", "energy_meV_per_magnetic_atom": -6.1}, {"order": "the ground state's order (spins opposed in none of the Ti1–Ti1 pairs at 2.84 Å, all of the Ti1–Ti2 pairs at 3.99 Å and none of the Ti2–Ti2 pairs at 4.00 Å)", "energy_meV_per_magnetic_atom": -5.7}, {"order": "spins opposed in none of the Ti1–Ti1 pairs at 2.84 Å, half of the Ti1–Ti2 pairs at 3.99 Å and all of the Ti2–Ti2 pairs at 4.00 Å", "energy_meV_per_magnetic_atom": -5.5}, {"order": "parallel spins", "energy_meV_per_magnetic_atom": 0}]}, "ground_state": {"method": "r²SCAN", "program": "dft", "energy_above_hull_meV_per_atom": 1}, "notes_on_the_results": {"notes": ["By their coarse meshes of k-points, the list's energies can be several meV off.", "The magnetic order is undecided, since the lowest states are too close to rank with confidence. One of them has opposed spins and no net moment, and the values are for another. Spins are parallel out to 2.84 Å, and opposed in all of the Ti1–Ti2 pairs at 3.99 Å and in none of the Ti2–Ti2 pairs at 4.00 Å.", "This is the lowest state found from 11 collinear starts. The list's distances and energies, per Ti, are from rougher runs with fewer k-points, on the structure relaxed from parallel spins. With the full k-points, and relaxed only where that promised a gain, this state lies 5.6 meV per Ti below parallel spins. Relaxing this order promised next to no gain, so its structure is the one to which the parallel start relaxed. The order that is lowest in the list ends 0.3 meV per Ti above this one. The list leaves out further states, from −2.8 up."]}}